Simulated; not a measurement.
{"formula": "Sc4Zn3In", "space_group": "R-3m", "property": "relaxed structure and formation energy", "method": {"name": "r²SCAN", "program": "dft", "known_error": "On alloys and other crystals with few anions or none in our tests, it missed measured formation enthalpies by 0.05 eV per atom and volumes by 1.5% on average. Its competing phases and elements may have used one too. Put on one zero, their energies agreed within 0.13 meV per atom in nine of ten, but about one magnetic run in fifty ended in another state."}, "notes": ["A learned potential took the relaxation's first steps, and DFT finished it. No distortion of lower symmetry was looked for, except any that an order of spins or orbitals brings, so the crystal may be unstable against one.", "The hull is built from a list of measured and predicted phases of these elements, in the same method. Most of those were relaxed by a learned potential and then loosely by DFT, which in a few left the potential's cell as it was.", "In our tests the cohesive energies of 22 transition metals missed by 0.4 eV per atom on average, and a compound carries its elements' errors in proportion.", "The states at the Fermi level are averaged over about 0.1 eV.", "A label such as Sc1 counts that element's sites, in the structure's order.", "The formation energy is relative to hcp Sc (ferromagnetic in r²SCAN, unlike the real metal; the moments lower that metal by about 40 meV per Sc atom), hcp Zn and tetragonal In.", "Our list of phases has no other structure of this formula, so none was compared."], "structure": {"cell": {"a": 4.791, "c": 23.503}, "sites": [["Sc", "6c", 0, 0, 0.12], ["Sc", "6c", 0, 0, 0.3704], ["Zn", "3a", 0, 0, 0], ["Zn", "6c", 0, 0, 0.2496], ["In", "3b", 0, 0, 0.5]], "relaxed_in": "r²SCAN", "before_relaxation": {"source": "a calculated one from the Alexandria database", "space_group": "R-3m", "cell": {"a": 4.813, "c": 23.644}, "sites": [["Sc", "6c", 0, 0, 0.1202], ["Sc", "6c", 0, 0, 0.3707], ["Zn", "3a", 0, 0, 0], ["Zn", "6c", 0, 0, 0.2498], ["In", "3b", 0, 0, 0.5]]}}, "values": {"formation_energy_eV_per_atom": -0.436, "energy_above_hull_meV_per_atom": 9, "cohesive_energy_eV_per_atom": 3.3, "band_gap_eV": 0.0, "states_at_fermi_level_per_eV_per_atom": 0.8, "unenhanced_sommerfeld_coefficient_mJ_per_K2_per_mol_of_atoms": 1.89, "density_g_per_cm3": 5.23, "volume_Å3_per_atom": 19.46, "magnetic_order": "none", "dimensions_of_bonding": 3, "is_polar": false, "nearest_neighbours_Å": {"Sc–Zn": 2.82, "Sc–In": 2.98}, "neighbours": {"Sc1": "5 Zn (1 at 2.82, 3 at 2.89 and 1 at 3.05 Å), 3 In at 2.98 Å and 6 Sc (3 at 3.38 and 3 at 3.53 Å)", "Sc2": "7 Zn (1 at 2.84, 3 at 2.90 and 3 at 2.98 Å), 1 In at 3.05 Å and 6 Sc (3 at 3.27 and 3 at 3.38 Å)", "Zn1": "8 Sc (2 at 2.82 and 6 at 2.90 Å) [cube]", "Zn2": "8 Sc at 2.84 to 3.05 Å, 3 In at 3.38 Å and 3 Zn at 3.39 Å", "In": "8 Sc (6 at 2.98 and 2 at 3.05 Å) and 6 Zn at 3.38 Å"}, "lowest_mixture_of_other_formulas": [{"formula": "Sc3Zn2In", "space_group": "P4/mmm", "share_of_atoms": 0.75, "formation_energy_eV_per_atom": -0.457, "structure_is_from": "Alexandria"}, {"formula": "ScZn", "space_group": "Pm-3m", "share_of_atoms": 0.25, "formation_energy_eV_per_atom": -0.407, "structure_is_from": "the Materials Project"}], "energy_above_that_mixture_meV_per_atom": 9}, "notes_on_the_results": {"notes": ["The relaxed crystal is itself among the listed phases, one from Alexandria.", "No lower state came from starting with parallel or opposed spins."]}, "run_times": {"relaxation_and_ground_state": ["The learned potential PET-MAD, first guess at the structure, which DFT may not use (8 atoms): 10 s on 4 vCPUs (Intel Xeon).", "r²SCAN single point, 12 runs (8 atoms): from 9 s (64 k-points, spin-polarised) to 23 s (256 k-points, spin-polarised, light settings) on 4 vCPUs (AMD EPYC), summing to 3.2 min.", "r²SCAN single point, 4 runs (16 atoms, 128 k-points, spin-polarised, light settings): 7 to 10 s each on 16 vCPUs (AMD EPYC), summing to 35 s.", "r²SCAN relaxation (8 atoms, 256 k-points, 5 steps): 19 s on 4 vCPUs (AMD EPYC).", "r²SCAN single point with band energies (8 atoms, 256 k-points, bands at 154 k-points): 22 s on 4 vCPUs (AMD EPYC).", "Together these used 26 vCPU-minutes."]}}